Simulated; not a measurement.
{"formula": "Cs4K3NaF8", "space_group": "R-3m", "property": "effective masses", "method": {"name": "r²SCAN without spin–orbit coupling or phonons, as the bare bands' conductivity masses, averaged over each edge's carriers at 300 K", "program": "The DFT code and BoltzTraP2 26.3.1", "known_error": "We have no test on bands as narrow as its holes', whose masses depend strongly on the functional, and whose real carriers often hop as small polarons, while in our tests the electrons' masses of 12 semiconductors were 8% off HSE06's."}, "notes": ["A carrier's mass is the harmonic mean over directions.", "The distance to the next band is the least at one k-point, among the states within 0.1 eV of the edge.", "The calculated cell is nearly 4 copies of a smaller one. That folds the bands, so the next band can be the same one, brought from another wavevector.", "The remaining notes are on the crystal's structure and ground state.", "The gap of a halide in r²SCAN is typically 25 to 35% too narrow, by our tests."], "values": {"electron_mass_mₑ": 0.54, "electron_masses_by_direction_mₑ": {"in the ab plane": 0.47, "along c": 0.75}, "electron_density_of_states_mass_mₑ": 0.6, "effective_density_of_conduction_states_at_300_K_per_cm3": 1.2e+19, "distance_to_the_next_conduction_band_eV": 0.01, "hole_mass_mₑ": 11, "hole_masses_by_direction_mₑ": {"in the ab plane": 12, "along c": 8.7}, "hole_density_of_states_mass_mₑ": 13, "effective_density_of_valence_states_at_300_K_per_cm3": 1.2e+21, "distance_to_the_next_valence_band_eV": 0.0}, "structure": {"cell": {"a": 7.871, "c": 19.567}, "sites": [["Cs", "3a", 0, 0, 0], ["Cs", "9e", 0.5, 0, 0], ["K", "9d", 0.5, 0, 0.5], ["Na", "3b", 0, 0, 0.5], ["F", "6c", 0, 0, 0.2386], ["F", "18h", 0.16, 0.84, 0.5702]], "relaxed_in": "r²SCAN", "starting_structure": "a calculated one from the Alexandria database"}, "ground_state": {"method": "r²SCAN", "program": "dft", "energy_above_hull_meV_per_atom": 57, "magnetic_order": "none"}, "notes_on_the_results": {"notes": ["Two bands meet at the valence top, to within 5 meV."]}, "run_times": {"this_property": ["r²SCAN single point with band energies (16 atoms, 3×3×3 k-mesh, bands at 28 k-points): 23 s on 4 vCPUs (Intel Xeon).", "r²SCAN single point with band energies, 4 runs (16 atoms, 3×3×3 k-mesh): from 10 s (bands at 64 k-points) to 26 s (bands at 320 k-points) on 16 vCPUs (Intel Xeon), summing to 65 s.", "BoltzTraP2, band interpolation and Boltzmann transport (16 atoms, 21 bands, 204 irreducible k-points): 8 s on 4 vCPUs (Intel Xeon).", "Together these used 19 vCPU-minutes."]}}